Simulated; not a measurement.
{"formula": "Sr2Ir3O8", "space_group": "C2/m", "property": "band gap and magnetic moments under pressure", "method": {"name": "r²SCAN, from cells of slightly less and more volume with the shape and atoms relaxed, at 0 K", "program": "The DFT code (and the DFT code for the ground state's spin–orbit coupling)", "known_error": "In our tests of r²SCAN on nine mostly stiff crystals without moments, the gap's dE/d ln V was on average 1.0 eV from the measured one and its dE/dP 7 meV per GPa, though a soft crystal's error per GPa can be many times that, and those tests say nothing of a magnet's slopes."}, "notes": ["The slopes leave out spin–orbit coupling, which can change them.", "The remaining notes are on the crystal's structure and ground state.", "The magnetic orders were compared without spin–orbit coupling, which is strong on Ir, and can change which is lowest.", "r²SCAN can choose the wrong magnetic order, or give one to a crystal that really has none."], "caution": "Some of these results are doubtful; see the notes after them.", "structure": {"cell": {"a": 11.358, "b": 6.361, "c": 5.391, "beta": 110.76}, "sites": [["Sr", "4i", 0.2801, 0, 0.8325], ["Ir", "2a", 0, 0, 0], ["Ir", "4h", 0, 0.2546, 0.5], ["O", "4i", 0.0918, 0, 0.4088], ["O", "4i", 0.4013, 0, 0.5409], ["O", "8j", 0.097, 0.2189, 0.8868]], "relaxed_in": "r²SCAN", "starting_structure": "a calculated one from the Alexandria database"}, "values": {"gap_slope_with_pressure_meV_per_GPa": -5.1, "gap_slope_with_log_volume_eV": 0.63, "least_direct_gap_slope_with_log_volume_eV": 1.01, "log_moment_slope_with_log_volume": 0.67, "hydrostatic_bulk_modulus_GPa": 123}, "ground_state": {"method": "r²SCAN", "program": "The DFT code, and the DFT code for spin–orbit coupling, in r²SCAN's locally collinear form", "energy_above_hull_meV_per_atom": 27, "band_gap_eV": 0.23, "band_gap_with_spin_orbit_eV": 0.3, "magnetic_order": "antiferromagnetic"}, "notes_on_the_results": {"notes": ["With 1% less and more volume (steps of 0.01 in ln V), and the shape and atoms relaxed, in the same magnetic order, the pressure changes by +1.25 and −1.21 GPa, which is a bulk modulus of 123 GPa. Each 1% of volume changes a by 0.57%, b by 0.22% and c by 0.19%, and the angles too.", "The r²SCAN gap changes by −6 meV when squeezed and by +6 meV when stretched, so dE/d ln V is 0.63 eV and dE/dP is −5.1 meV per GPa.", "The least direct gap changes by −10 meV when squeezed and by +10 meV when stretched, so its dE/d ln V is 1.01 eV and its dE/dP is −8.2 meV per GPa.", "The integral of the spin density's size, which is 0.19 μB per atom, changes by −0.67% when squeezed and by +0.66% when stretched, so d ln m/d ln V is 0.67.", "A slope of under 1 eV in the volume is within the method's error, so even its sign is unsure.", "The remaining notes are on the crystal's structure and ground state.", "In its magnetic order, a distortion strains the crystal by up to 0.9% and shifts atoms by up to 0.04 Å, which is averaged out in the structure that is given.", "Without a U, the gap in r²SCAN of a compound with moments on an open d shell can be several times too narrow.", "The two runs' gaps are 0.30 eV with the coupling and 0.25 eV without it. The gap with the coupling is given as it stands, so its difference from the ground state's own gap includes the change of PAW data. With the coupling, single spins ended up to 84° from their starting order and axis, so its changes include that.", "With spin–orbit coupling, Ir's spin density can point many ways within each atom, and r²SCAN has no unique form for that. The run with it takes the locally collinear form, which follows the spin's direction at each point. The gap and Ir's spin can depend strongly on that choice, and on the code. The projected form, which is the DFT code's default and takes only the spin along one axis, tends to give narrower gaps, and the multicollinear form wider ones. None is known to be the most accurate."]}, "run_times": {"this_property": ["r²SCAN relaxation in a fixed cell, 9 runs (26 atoms, 120 k-points, spin-polarised): from 32 s (1 step) to 86 s (6 steps) on 16 vCPUs (AMD EPYC), summing to 9.7 min.", "r²SCAN single point with band energies, 3 runs (26 atoms, 120 k-points, bands at 198 k-points, spin-polarised): 52 to 63 s each on 16 vCPUs (AMD EPYC), summing to 2.9 min.", "Together these used 3.4 vCPU-hours."]}}